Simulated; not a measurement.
{"formula": "GeSb4Te6S", "space_group": "P-3m1", "property": "relaxed structure and formation energy", "method": {"name": "r²SCAN+rVV10", "program": "dft", "known_error": "On layered crystals in our tests, it missed measured formation enthalpies by 0.08 eV per atom and volumes by 1.9% on average. Its competing phases and elements may have used any of our builds. Put on one zero, their energies agreed within 0.13 meV per atom in nine of ten, but about one magnetic run in fifty ended in another state."}, "notes": ["A learned potential took the relaxation's first steps, and DFT finished it. No distortion of lower symmetry was looked for, except any that an order of spins or orbitals brings, so the crystal may be unstable against one.", "The hull is built from a list of measured and predicted phases of these elements, in the same method. Most of those were relaxed by a learned potential and then loosely by DFT, which in a few left the potential's cell as it was.", "A label such as Sb1 counts that element's sites, in the structure's order.", "Our list of phases has no other structure of this formula, so none was compared.", "Without spin–orbit coupling, a narrow gap in r²SCAN+rVV10 of a compound of Sb, Te, Hg or Tl can be too wide as well as too narrow.", "With spin–orbit coupling a gap in r²SCAN+rVV10 is usually too narrow, so it needn't be nearer the real one than the gap without."], "caution": "Some of these results are doubtful; see the notes after them.", "structure": {"cell": {"a": 4.217, "c": 23.745}, "sites": [["Ge", "1a", 0, 0, 0], ["Sb", "2d", "1/3", "2/3", 0.1566], ["Sb", "2d", "1/3", "2/3", 0.4313], ["Te", "2c", 0, 0, 0.229], ["Te", "2d", "1/3", "2/3", 0.6412], ["Te", "2d", "1/3", "2/3", 0.9288], ["S", "1b", 0, 0, 0.5]], "relaxed_in": "r²SCAN+rVV10", "before_relaxation": {"source": "a calculated one, made by putting other elements into a structure from the Materials Project or the Crystallography Open Database and relaxing it with the learned potential PET-OMat", "space_group": "P-3m1", "cell": {"a": 4.293, "c": 24.456}, "sites": [["Ge", "1a", 0, 0, 0], ["Sb", "2d", "1/3", "2/3", 0.1534], ["Sb", "2d", "1/3", "2/3", 0.434], ["Te", "2c", 0, 0, 0.2223], ["Te", "2d", "1/3", "2/3", 0.6352], ["Te", "2d", "1/3", "2/3", 0.9301], ["S", "1b", 0, 0, 0.5]]}}, "values": {"formation_energy_eV_per_atom": -0.139, "energy_above_hull_meV_per_atom": 18, "cohesive_energy_eV_per_atom": 2.92, "band_gap_eV": 0.29, "gap_is_direct": false, "least_direct_gap_eV": 0.35, "density_g_per_cm3": 6.16, "volume_Å3_per_atom": 30.47, "magnetic_order": "none", "formation_energy_with_spin_orbit_eV_per_atom": -0.129, "band_gap_with_spin_orbit_eV": 0.0, "states_at_fermi_level_with_spin_orbit_per_eV_per_atom": 0.002, "dimensions_of_bonding": 2, "is_polar": false, "nearest_neighbours_Å": {"Sb–S": 2.93, "Ge–Te": 2.96, "Sb–Te": 2.98}, "neighbours": {"Ge": "6 Te at 2.96 Å [GeTe₆ octahedron]", "Sb1": "6 Te (3 at 2.98 and 3 at 3.17 Å) [SbTe₆ octahedron, angles 83 to 93°]", "Sb2": "3 S at 2.93 Å and 3 Te at 2.98 Å", "Te1 and Te2": "3 Sb at 2.98 Å", "Te3": "3 Ge at 2.96 Å and 3 Sb at 3.17 Å", "S": "6 Sb at 2.93 Å"}, "lowest_mixture_of_other_formulas": [{"formula": "Sb2Te3", "space_group": "R-3m", "share_of_atoms": 0.833, "formation_energy_eV_per_atom": -0.128, "structure_is_from": "the Materials Project"}, {"formula": "GeS2", "space_group": "I-42d", "share_of_atoms": 0.125, "formation_energy_eV_per_atom": -0.399, "structure_is_from": "the Materials Project"}, {"formula": "Ge", "share_of_atoms": 0.042}], "energy_above_that_mixture_meV_per_atom": 18}, "notes_on_the_results": {"notes": ["The values with spin–orbit coupling rest on a further run, with no atom moved. All the others leave it out. The states at the Fermi level that it has with the coupling are averaged over about 0.1 eV, and the mesh of k-points doesn't resolve so few.", "With a gap as narrow as this crystal's, r²SCAN+rVV10 can put the wrong valley lowest, as it does in Ge.", "Through its 6 Te, Ge shares edges with 6 Ge and 6 Sb, and corners with 6 Sb. Through its 6 Te, Sb1 shares edges with 3 Ge and 6 Sb, and corners with 3 Ge. Through its 3 Te and 3 S, Sb2 shares edges with 9 Sb, and corners with 3 Sb (Sb–S–Sb 180°).", "The strongest bonds, judged by their lengths, form layers, and the shortest contact between those is Te–Te at 3.93 Å.", "The formation energy is relative to diamond Ge, rhombohedral Sb, trigonal Te and orthorhombic S₈.", "No moments survive from a start with parallel spins.", "The band gap is indirect, from A to a point near k = (0, 0.04, 0.11). At their nearest, the two edges' k-points lie 0.13 Å⁻¹ apart. The least direct gap lies at A. Here k is in the reciprocal axes of the conventional cell.", "With spin–orbit coupling any gap is at most 0.04 eV."]}, "run_times": {"relaxation_and_ground_state": ["The learned potential PET-MAD, first guess at the structure, which DFT may not use (12 atoms): 17 s on 4 vCPUs (AMD EPYC).", "r²SCAN+rVV10 single point, 4 runs (12 atoms): from 8 s (36 k-points, light settings) to 17 s (27 k-points, spin-polarised) on 4 vCPUs (AMD EPYC), summing to 48 s.", "r²SCAN+rVV10 relaxation, 2 runs (12 atoms): 14 s (98 k-points, 6 steps) and 14 s (144 k-points, 5 steps) on 16 vCPUs (AMD EPYC).", "r²SCAN+rVV10 single point with band energies, 3 runs (12 atoms, 144 k-points): from 8 s (bands at 15 k-points) to 13 s (bands at 71 k-points) on 16 vCPUs (AMD EPYC), summing to 31 s.", "r²SCAN+rVV10+SOC single point with band energies (12 atoms, 36 k-points, bands at 10 k-points): 11 s on 16 vCPUs (AMD EPYC).", "r²SCAN+rVV10+SOC single point with density of states (12 atoms, 98 k-points, 784-point k-mesh for the density of states): 3.3 min on 16 vCPUs (AMD EPYC).", "Together these used 76 vCPU-minutes."]}}